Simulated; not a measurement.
{"formula": "Hf2Ni9Ge", "space_group": "P4/mmm", "property": "optical response and colour of a metal", "method": {"name": "r²SCAN", "program": "dft", "known_error": "In our tests on 21 metals, its reflectance near 633 nm missed the measured one by 4 percentage points in the median, but by 19 to 28 in copper, TiN and AuAl₂, and in an earlier test by 38 in VN."}, "notes": ["The spectrum is that of independent particles, without local fields or spin–orbit coupling. The free electrons' damping isn't calculated, but taken as 0.1 eV. The transitions between bands are smeared by 0.1 eV, and their lifetimes, which would smooth peaks and dips, are left out.", "A reflectance is a flat surface's at normal incidence, and the colour is that of its mirror reflection in daylight. They and ε are means over polarisations. The film is free-standing and has that mean ε, and the sunlight is AM1.5G. The sphere is far smaller than the wavelength, and a value for a range is a mean over photon energy.", "The lowest plasmon is taken as the first energy at which ε₁ rises through zero with an ε₂ under 2, or under 5 if that zero is sharp. The strongest peak of energy loss can lie far higher. Over 8 eV ε₁ often grazes zero, so the plasmon can be many eV wide, and another zero could have counted. Its energy hasn't been tested against measurement."], "structure": {"cell": {"a": 3.659, "c": 10.811}, "sites": [["Hf", "2g", 0, 0, 0.3282], ["Ni", "1c", 0.5, 0.5, 0], ["Ni", "2e", 0, 0.5, 0.5], ["Ni", "2h", 0.5, 0.5, 0.3266], ["Ni", "4i", 0, 0.5, 0.1551], ["Ge", "1a", 0, 0, 0]], "relaxed_in": "r²SCAN", "starting_structure": "a calculated one from the Alexandria database"}, "values": {"unscreened_plasma_energy_of_free_electrons_eV": 2.08, "least_unscreened_plasma_energy_over_polarisations_eV": 1.6, "polarisation_of_plasmon_and_onset": "across c", "lowest_plasmon_eV": 16.04, "interband_onset_eV": null, "reflectance_percent": {"450 nm": 55, "550 nm": 60, "633 nm": 64, "650 nm": 65}, "permittivity_at_633_nm": {"ε1": -5.1, "ε2": 34}, "interband_ε2": {"0.5 eV": 16, "0.75 eV": 30, "1 eV": 44, "1.25 eV": 41, "1.5 eV": 52, "2 eV": 32, "3 eV": 17, "5 eV": 9.4}, "plasmonic_quality_−ε1/ε2_at_633_nm": 0.15, "colour_CIELAB": {"L*": 82, "a*": 2, "b*": 6, "C*": 6}, "sunlight_absorbed_by_an_opaque_piece_percent": 39, "daylight_through_a_10_nm_film_percent": 17, "width_of_hyperbolic_range_eV": 0.0, "absorption_of_a_small_sphere_in_water_um2_per_um3": {"400 to 700 nm": 12, "700 to 1350 nm": 2.4}, "mean_interband_ε2_from_800_to_2500_nm": 38}, "ground_state": {"method": "r²SCAN", "program": "dft", "energy_above_hull_meV_per_atom": 19, "magnetic_order": "none"}, "notes_on_the_results": {"notes": ["The free electrons' plasma energy is 2.08 eV (2.3 across c and 1.6 along c). The plasmon is given for light polarised across c, where the crystal conducts best. That polarisation's ε₁ first rises through zero at 0.30 eV, but with an ε₂ of 22 that is too damped to count as a plasmon. The lowest zero that is sharp, or has little loss, is the plasmon at 16.04 eV.", "Up to 8 eV, the mean ε₂ of the transitions between bands has a local peak of 52 at 1.5 eV. For light polarised across c, the ε₂ of the transitions between bands is already over 1 at 0.3 eV, the lowest energy that is looked at, so no onset is given. A clear window, in which it stays under 1 just above the plasmon, is looked for only where the plasmon lies under 5 eV.", "At 633 nm, depending on the polarisation, it reflects 61% across c and 70% along c, a contrast of 9 points.", "The absorption of a small sphere of it in water has no strong, clear peak between 0.5 and 5 eV, but rises to 56 μm² per μm³ by 5 eV. The sphere's plasmon needs ε₁ near −3.5 and a small ε₂.", "From 2.49 eV to 2.70 eV, ε₁ is negative for one polarisation and positive for another. But to count as hyperbolic it has to be larger in size than ε₂ in both, and no such range is 0.05 eV wide. Within that stretch it comes nearest at 2.60 eV, where ε is 2.2 + 21i across c and −2.5 + 16i along c."]}, "run_times": {"this_property": ["r²SCAN single point with independent-particle optics (12 atoms, 392 k-points, 218 bands, k·p interpolation between the k-points): 6.8 min on 4 vCPUs (AMD EPYC)."]}}